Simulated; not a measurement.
{"formula": "MgCd7Te8", "space_group": "F-43m", "property": "lattice thermal conductivity", "of": {"temperature_K": 300}, "method": {"name": "the phonons' Boltzmann equation with three-phonon, four-phonon and isotope scattering, and wave-like tunnelling between branches, on forces from r²SCAN+rVV10", "program": "The DFT code, phono3py 4.13 and FourPhonon 1.3, with our own scripts for the force constants", "known_error": "In our test of r²SCAN near 300 K on 44 crystals that are bonded in three dimensions, it lay typically 13% above single crystals' measured values and 50% above polycrystals', and one in ten was off by a factor of 2."}, "notes": ["The conductivity is the ordered model's. Scattering by disorder is left out, so the disordered alloy's may be several times lower, above all where it mixes unlike masses.", "The conductivity is a mean over directions, for the perfect lattice as it is at 0 K, whether or not that survives to this temperature.", "The force constants were fitted to the forces in 54 randomly displaced supercells, with Born charges found by perturbation theory with r²SCAN.", "The strongest bonds set the cubic forces' share, which says little of a loosely held atom.", "The carriers' medians are weighted by the heat that each mode carries, and that of the free path needn't be the product of the other two. These medians follow whichever modes still carry the heat, so more scattering can raise them.", "Branches are counted from the lowest at each wavevector.", "The phonons' mesh has 343 wavevectors, and a listed mode's share of the heat is that of all its equivalent wavevectors together. The modes nearest Γ also stand for the longer waves that the mesh misses, so their shares, and those of the lowest frequencies, depend on the mesh. The four-phonon rates are sampled at random, so the lifetime and share of a mode that is scattered mostly that way can be far off.", "Tunnelling between branches is in the conductivity, and is left out of the shares of the heat and of the medians. Tunnelling isn't calculated again for any figure in grains, with one isotope or without four-phonon scattering.", "The grains' walls are taken to scatter every phonon.", "This cell is nearly made up of copies of a smaller one, whose branches it folds together, so tunnelling's share isn't settled. In our test, on structures that a learned potential relaxed and with its forces, practically pure MgO, Si and AlN in cells of 16 to 64 atoms got 11 to 25% less conductivity than in their own cells, and up to 22% of it counted as tunnelling, against under 1%.", "Wavevectors q are in the reciprocal axes of the conventional cell.", "The values leave out spin–orbit coupling.", "The remaining notes are on the crystal's structure and ground state.", "The gap in r²SCAN+rVV10 is typically 20 to 30% too narrow, by our tests.", "With spin–orbit coupling a gap in r²SCAN+rVV10 is usually too narrow, so it needn't be nearer the real one than the gap without."], "caution": "The crystal's structure or ground state is in some doubt; see the notes after the results.", "structure": {"cell": {"a": 13.013}, "sites": [["Mg", "4a", 0, 0, 0], ["Cd", "4b", 0.5, 0.5, 0.5], ["Cd", "24g", 0.0007, 0.25, 0.25], ["Te", "16e", 0.1236, 0.1236, 0.1236], ["Te", "16e", 0.625, 0.625, 0.625]], "relaxed_in": "r²SCAN+rVV10", "starting_structure": "an ordered model of a disordered alloy, made by putting other elements into a structure from the Materials Project or the Crystallography Open Database and relaxing it with the learned potential PET-OMat"}, "values": {"conductivity_W_per_m_K": 4.2, "isotopically_pure_conductivity_W_per_m_K": 4.3, "conductivity_in_100_nm_grains_W_per_m_K": 1.9, "lattice_thermal_diffusivity_mm2_per_s": 3.6, "isochoric_heat_capacity_MJ_per_m3_K": 1.17, "heat_carriers": {"median_free_path_nm": 150, "median_speed_km_per_s": 1.5, "median_lifetime_ps": 120, "percent_of_heat_capacity_that_carries_half_the_heat": 0.71}, "frequency_below_which_heat_is_carried_cm-1": {"50%": 23, "90%": 49}, "percent_of_heat_by_frequency_cm-1": {"0 to 10": 8, "10 to 20": 23, "20 to 30": 42, "30 to 40": 12, "40 to 50": 6, "50 to 60": 2, "60 to 70": 2, "over 70": 5}, "percent_of_heat_by_branch": {"1": 24, "2": 23, "3": 26, "4": 3, "5": 0, "6": 1, "7 to 48": 23}, "modes_that_carry_the_most_heat": [{"branch": 3, "at": "q = (1/7, 1/7, 1/7)", "equivalent_wavevectors": 8, "frequency_cm-1": 23, "speed_km_per_s": 3.4, "lifetime_ps": 150, "percent_of_heat": 14.4}, {"branch": 3, "at": "q = (2/7, 0, 0)", "equivalent_wavevectors": 6, "frequency_cm-1": 22, "speed_km_per_s": 3.0, "lifetime_ps": 190, "percent_of_heat": 9.5}, {"branch": 2, "at": "q = (3/7, 1/7, 1/7)", "equivalent_wavevectors": 24, "frequency_cm-1": 19, "speed_km_per_s": 1.5, "lifetime_ps": 120, "percent_of_heat": 4.5}, {"branch": 1, "at": "q = (1/7, 1/7, 1/7)", "equivalent_wavevectors": 8, "frequency_cm-1": 9, "speed_km_per_s": 1.3, "lifetime_ps": 290, "percent_of_heat": 4.0}, {"branch": 2, "at": "q = (1/7, 1/7, 1/7)", "equivalent_wavevectors": 8, "frequency_cm-1": 9, "speed_km_per_s": 1.3, "lifetime_ps": 290, "percent_of_heat": 4.0}, {"branch": 1, "at": "q = (3/7, 1/7, 1/7)", "equivalent_wavevectors": 24, "frequency_cm-1": 19, "speed_km_per_s": 1.4, "lifetime_ps": 120, "percent_of_heat": 3.9}, {"branch": 1, "at": "q = (2/7, 0, 0)", "equivalent_wavevectors": 6, "frequency_cm-1": 12, "speed_km_per_s": 1.6, "lifetime_ps": 240, "percent_of_heat": 3.5}, {"branch": 2, "at": "q = (2/7, 0, 0)", "equivalent_wavevectors": 6, "frequency_cm-1": 12, "speed_km_per_s": 1.6, "lifetime_ps": 240, "percent_of_heat": 3.5}], "heat_capacity_weighted_anharmonic_linewidth_percent_of_frequency": 2.4, "cubic_forces_at_classical_thermal_displacements_percent_of_harmonic": 24, "four_phonon_percent_of_heat_carrying_phonons_scattering": 34, "tunnelling_percent_of_conductivity": null}, "ground_state": {"method": "r²SCAN+rVV10", "program": "dft", "energy_above_hull_meV_per_atom": 1, "magnetic_order": "none"}, "notes_on_the_results": {"notes": ["The conductivity would be 60% higher without four-phonon scattering, and unchanged in the relaxation-time approximation.", "Our own correction for the longest sound waves, which phono3py's mesh samples poorly, gives 17% of the conductivity.", "A separate calculation of its harmonic spectrum, by frozen waves, found no imaginary mode at its own wavevectors.", "The remaining notes are on the crystal's structure and ground state.", "The ground state's band edges weren't searched for again with spin–orbit coupling, so its gap with that may be too wide."]}, "run_times": {"this_property": ["Drawing of randomly displaced supercells: 2 s on 4 vCPUs (AMD EPYC).", "r²SCAN+rVV10 single point, 58 runs: from 13 s (48 atoms, 4 k-points) to 79 s (80 atoms, 9 k-points) on 16 vCPUs (AMD EPYC), summing to 24 min.", "r²SCAN DFPT permittivity and Born charges with their ground state (16 atoms, 4×4×4 k-mesh, 4×4×4 k-mesh for the density and further k-points of its own for the field's response): 8.3 min on 4 vCPUs (Intel Xeon Platinum 8375C).", "phono3py and FourPhonon, phonon Boltzmann transport with three-phonon scattering and randomly sampled four-phonon processes, after a fit of force constants to given forces (16 atoms, 343 three-phonon q-points): 40 s on 16 vCPUs (AMD EPYC).", "Together these used 7.1 vCPU-hours."]}}